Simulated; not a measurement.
{"series": "Decomposition of NiCp(L) in the gas", "what_changes": "the ligand L", "about": "These values are gathered from the members' own records, and the series may have further members that aren't given here. A pair of members is compared in the methods that have both. The methods disagree on it if two put it in opposite orders, each by more than any stated margin, and it's otherwise too close to tell if one is within that margin. Signs are counted likewise. A percentage is null where the mean size is within the margin. Agreement between methods doesn't show that they're right.", "quantities": [{"quantity": "log10 of the forward rate per second of the first step of decomposition, or of a ceiling on it, at 300 °C", "methods_and_checks": ["Single points in Gaussian bases in the DFT code, on PBE0-D3(BJ) structures, for the single steps that a search with the learned potential OrbMol-v2 found likeliest. Saddles have transition-state theory's rates, and bonds that break without one a ceiling, from rejoining at every collision. The rates are for 10 Pa of the vapour in 100 Pa of N2, and are forward ones alone, so less is lost where the products rejoin. Surfaces, chains and routes of several steps aren't counted, and can be far faster. Against 5 measured rates of silanes' and aluminium alkyls' eliminations at high pressure, the rates were off by a mean factor of 18.1 in ωB97M-V, 19.8 in PBE0-D3(BJ) and 86.0 in r²SCAN-D4. As free-energy barriers, in ωB97M-V, 8 differences between them of over 0.2 eV (0.68 on average) were 29% off, and 100% had the right sign. So ωB97M-V missed our pass mark (tenfold, with differences under 50% off and 85% right in sign). No transition metal's rate was checked, nor the slowing at low pressure."], "members": [{"member": "Ni(CH2CHCH2)Cp", "note": "In ωB97M-V at 300 °C the fastest is Ni(CH2CHCH2)Cp → NiHCp + CH2CCH2, which has only a ceiling. It's for single molecules, with no oligomer counted. Its own record has doubts.", "ωB97M-V": -2.6, "PBE0-D3(BJ)": -3.6, "r²SCAN-D4": -6.8, "ωB97M(2)": -15.6, "CCSD(T)": -8.9}, {"member": "NiCp(NO)", "note": "In ωB97M-V at 300 °C the fastest is NiCp(NO) → NiCp + NO, which has only a ceiling. It's for single molecules, with no oligomer counted. Its own record has doubts.", "ωB97M-V": -1.3, "PBE0-D3(BJ)": -5.0, "r²SCAN-D4": -14.9, "ωB97M(2)": -11.3, "CCSD(T)": -10.8}], "agreement": {"margin": 0.5, "all methods": {"on_each_member's_sign": {"agree": 2, "disagree": 0}, "on_each_pair's_order": {"agree": 0, "disagree": 1}}, "PBE0-D3(BJ) against ωB97M-V": {"on_each_member's_sign": {"agree": 2, "disagree": 0}, "on_each_pair's_order": {"agree": 0, "disagree": 1}, "mean_difference": -2.35, "mean_absolute_difference_as_percent_of_the_mean_size": 120.5, "mean_absolute_difference_in_changes_between_members_as_percent_of_their_mean_size": 207.7}, "r²SCAN-D4 against ωB97M-V": {"on_each_member's_sign": {"agree": 2, "disagree": 0}, "on_each_pair's_order": {"agree": 0, "disagree": 1}, "mean_difference": -8.9, "mean_absolute_difference_as_percent_of_the_mean_size": 456.4, "mean_absolute_difference_in_changes_between_members_as_percent_of_their_mean_size": 723.1}, "ωB97M(2) against ωB97M-V": {"on_each_member's_sign": {"agree": 2, "disagree": 0}, "on_each_pair's_order": {"agree": 1, "disagree": 0}, "mean_difference": -11.5, "mean_absolute_difference_as_percent_of_the_mean_size": 589.7, "mean_absolute_difference_in_changes_between_members_as_percent_of_their_mean_size": 230.8}, "CCSD(T) against ωB97M-V": {"on_each_member's_sign": {"agree": 2, "disagree": 0}, "on_each_pair's_order": {"agree": 0, "disagree": 1}, "mean_difference": -7.9, "mean_absolute_difference_as_percent_of_the_mean_size": 405.1, "mean_absolute_difference_in_changes_between_members_as_percent_of_their_mean_size": 246.2}}}]}